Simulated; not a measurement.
{"material": "amorphous Ga₃₉Zn₃₃In₂₈ oxide", "family": "amorphous oxide semiconductors", "design": {"base": "Zn", "second": "In", "second_percent": 28, "third": "Ga", "third_percent": 39, "fourth": null, "fourth_percent": 0}, "nominal_atomic_percent": {"Ga": 16.7, "In": 11.99, "O": 57.17, "Zn": 14.13}, "method": "One cell of this glass, which learned potentials quenched from the melt and DFT then relaxed. One cell's values scatter about the glass's. Springs kept the hot anions from pairing. So fast a quench leaves more disorder than a real glass has, and the composition may really crystallise or unmix. VASP then calculated the cells in r²SCAN+rVV10 at one k-point, without spin. A cell counts as relaxed if no force is over 0.15 eV/Å. A learned potential proposes how the ions follow a strain or a field, and directions in which it slides are pinned. That can leave one cell's modulus a fifth too high. The moduli are Voigt's averages, an upper bound. Neighbours are counted within 1.32 times the cation's usual distance to its three nearest anions, and their means are over the cations. The mean bond length averages each kind of bond's median. The formation energy is from the elements' crystals and molecules, whose runs had their own cutoff and k-meshes, with no correction. The electrons' responses are plain r²SCAN's. ε∞ is from our DFT code, by perturbation theory on a 3×3×3 mesh, with the cells as VASP had relaxed them. The ions' part of κ is VASP's, with Born charges from a finite field at one k-point. The spectrum is VASP's, of independent electrons on a 3×3×3 mesh, with the empty bands raised by HSE06's shift. Tauc's line is fitted where α is 30,000 to 200,000 per cm, and no gap is given where it ends well below the cells' lowest transitions. The index is at 633 nm, from our DFT code's ε∞, with that spectrum's dispersion.", "check_against_measurements": {"summary": "Against measurements on dense films and bulk glasses of oxides and oxynitrides, this method's mean error, and its root-mean-square error in a change, were: density 1% low and 5% (45 cases); Young's modulus 18% low and 21% (29 cases); index 1% high and 3% (34 cases); dielectric constant κ 3% low and 37% (76 cases); Tauc gap 13% low and 23% (31 cases, and 1 with no value). Over amorphous materials of all sorts, they were 1% high and 2% for 50 bond lengths, and 1% high and 13% for 53 coordination numbers. No formation energy or thermal conductivity was compared. Those cases had ε∞ from VASP's finite field at one k-point, so the index and κ with our DFT code's ε∞ haven't been compared with measurements.", "properties": {"density": {"bar": "met", "least_change_taken_as_resolved": "12%"}, "Young's modulus": {"bar": "missed, with an error in a change of 21% (23% among films), against a bar of 11% and 64% for predicting no change", "least_change_taken_as_resolved": "26%"}, "refractive index": {"bar": "missed, with an error in a change of 4.1% among films, against a bar of 3.5% and 19% for predicting no change", "least_change_taken_as_resolved": "7%"}, "dielectric constant κ": {"bar": "missed, with an error in a change of 37% (45% among films), against a bar of 15% and 90% for predicting no change", "least_change_taken_as_resolved": "57%"}, "mean bond length": {"bar": "missed, with an error in a change of 2.7% among films, against a bar of 2% and 22% for predicting no change", "least_change_taken_as_resolved": "4%"}, "mean coordination number": {"bar": "missed, with an error in a change of 13% (15% among films), against a bar of 10% and 69% for predicting no change", "least_change_taken_as_resolved": "17%"}}}, "atoms_in_the_cell": {"Ga": 16, "In": 12, "O": 56, "Zn": 14}, "density_g_per_cm3": 5.979, "youngs_modulus_gpa": 122.038, "mean_coordination": 4.881, "mean_bond_length_angstrom": 2.02, "formation_energy_ev_per_atom": -1.825, "static_dielectric_constant": 13.508, "refractive_index": 2.06, "bulk_modulus_gpa": 111.645, "shear_modulus_gpa": 46.303, "electronic_dielectric_constant": 4.06, "hse06_gap_between_levels_at_gamma_ev": 2.349, "failures": [], "structure_from_the_learned_potential": {"cubic_cell_side_angstrom": 10.638, "positions_angstrom": {"Ga": [[6.709, 2.205, 4.014], [3.183, 9.382, 2.069], [4.577, 4.4, 4.395], [3.049, 10.14, 5.156], [2.193, 4.67, 2.167], [7.731, 5.663, 0.743], [7.169, 1.357, 1.066], [0.326, 3.615, 7.099], [3.459, 1.054, 10.147], [5.62, 7.055, 5.44], [10.611, 10.295, 5.514], [1.12, 3.817, 9.89], [0.275, 5.92, 5.174], [9.755, 3.341, 1.555], [9.09, 7.654, 9.769], [6.121, 9.778, 3.214]], "In": [[5.144, 3.791, 1.428], [8.134, 3.389, 9.293], [9.235, 0.055, 2.917], [0.789, 9.174, 10.62], [8.468, 10.16, 8.258], [3.068, 6.522, 10.384], [6.209, 10.195, 5.961], [3.436, 2.393, 6.325], [5.956, 6.191, 8.577], [3.862, 8.929, 8.428], [6.164, 8.851, 0.32], [8.527, 7.723, 5.452]], "O": [[4.18, 1.802, 8.153], [8.642, 1.971, 2.053], [1.513, 9.733, 6.325], [1.83, 6.721, 5.895], [10.193, 1.188, 4.54], [9.136, 3.339, 7.412], [3.976, 5.588, 1.425], [4.012, 5.223, 8.931], [7.272, 10.198, 1.756], [4.734, 2.411, 10.572], [1.183, 4.693, 8.288], [5.907, 1.941, 2.323], [9.927, 0.425, 7.127], [2.227, 10.338, 9.349], [7.159, 0.972, 7.22], [1.57, 5.115, 0.472], [7.861, 9.037, 9.844], [7.522, 1.416, 9.904], [2.503, 9.035, 3.751], [4.217, 9.979, 6.639], [0.111, 10.566, 1.431], [3.472, 3.562, 3.0], [6.508, 8.434, 4.502], [4.416, 6.402, 4.193], [0.804, 3.095, 2.356], [2.404, 8.242, 0.875], [1.361, 5.964, 3.209], [3.123, 0.538, 1.537], [3.627, 4.432, 6.006], [7.123, 5.975, 5.599], [6.506, 4.168, 8.105], [8.002, 3.235, 4.844], [9.671, 9.198, 4.388], [4.924, 7.247, 7.09], [7.537, 8.84, 6.93], [4.967, 7.591, 9.809], [6.901, 7.086, 1.455], [4.943, 8.778, 2.076], [4.934, 10.334, 9.78], [9.444, 6.364, 4.035], [9.025, 4.994, 1.911], [6.929, 4.08, 0.311], [9.965, 3.386, 10.351], [5.179, 2.637, 4.957], [2.549, 1.319, 4.671], [1.92, 2.222, 10.31], [8.044, 6.145, 9.549], [1.452, 2.162, 7.085], [0.391, 4.084, 5.325], [4.75, 10.595, 4.163], [7.358, 0.444, 4.288], [6.11, 4.645, 3.197], [10.094, 7.59, 0.674], [9.978, 6.782, 6.626], [10.289, 8.762, 8.823], [2.342, 7.487, 8.599]], "Zn": [[2.597, 7.166, 4.197], [2.862, 5.729, 7.316], [0.952, 2.518, 4.305], [0.83, 7.818, 7.368], [1.304, 1.417, 1.339], [7.507, 4.267, 6.455], [4.693, 3.491, 8.933], [10.346, 6.581, 2.262], [5.914, 1.077, 8.743], [8.805, 1.801, 6.063], [7.979, 5.03, 3.791], [3.929, 1.535, 3.18], [5.287, 6.684, 2.426], [1.227, 0.478, 7.91]]}}, "structure_relaxed_by_dft": {"cubic_cell_side_angstrom": 10.614, "positions_angstrom": {"Ga": [[6.704, 2.203, 3.996], [3.173, 9.359, 2.065], [4.564, 4.391, 4.4], [3.045, 10.122, 5.147], [2.179, 4.663, 2.17], [7.726, 5.645, 0.737], [7.151, 1.359, 1.041], [0.322, 3.617, 7.08], [3.462, 1.051, 10.115], [5.58, 7.048, 5.431], [10.593, 10.263, 5.508], [1.122, 3.823, 9.853], [0.268, 5.911, 5.152], [9.738, 3.325, 1.549], [9.067, 7.625, 9.722], [6.116, 9.751, 3.204]], "In": [[5.13, 3.779, 1.425], [8.117, 3.383, 9.258], [9.215, 0.033, 2.902], [0.795, 9.135, 10.582], [8.454, 10.186, 8.276], [3.06, 6.502, 10.365], [6.204, 10.188, 5.955], [3.432, 2.383, 6.319], [5.938, 6.175, 8.542], [3.849, 8.91, 8.408], [6.145, 8.83, 0.32], [8.49, 7.704, 5.454]], "O": [[4.153, 1.787, 8.149], [8.623, 1.953, 2.05], [1.526, 9.703, 6.325], [1.82, 6.721, 5.888], [10.174, 1.172, 4.512], [9.106, 3.337, 7.385], [3.966, 5.568, 1.426], [3.999, 5.207, 8.924], [7.258, 10.171, 1.736], [4.773, 2.384, 10.546], [1.173, 4.724, 8.26], [5.886, 1.931, 2.316], [9.914, 0.433, 7.117], [2.225, 10.31, 9.342], [7.148, 1.006, 7.186], [1.548, 5.122, 0.477], [7.823, 8.992, 9.799], [7.547, 1.384, 9.852], [2.469, 9.026, 3.742], [4.22, 9.971, 6.633], [0.105, 10.529, 1.406], [3.467, 3.55, 3.002], [6.497, 8.407, 4.495], [4.385, 6.386, 4.179], [0.814, 3.089, 2.349], [2.396, 8.206, 0.881], [1.339, 5.953, 3.225], [3.125, 0.54, 1.53], [3.615, 4.426, 6.013], [7.08, 5.962, 5.624], [6.476, 4.148, 8.091], [7.999, 3.241, 4.811], [9.645, 9.162, 4.384], [4.878, 7.247, 7.083], [7.538, 8.858, 6.926], [4.959, 7.56, 9.791], [6.899, 7.07, 1.456], [4.931, 8.74, 2.078], [4.935, 10.3, 9.757], [9.398, 6.37, 4.021], [9.025, 4.984, 1.908], [6.936, 4.038, 0.329], [9.943, 3.369, 10.313], [5.178, 2.626, 4.966], [2.541, 1.322, 4.667], [1.942, 2.24, 10.298], [8.022, 6.103, 9.505], [1.461, 2.171, 7.099], [0.389, 4.072, 5.3], [4.732, 10.566, 4.146], [7.35, 0.437, 4.278], [6.096, 4.642, 3.19], [10.072, 7.563, 0.656], [9.936, 6.75, 6.624], [10.261, 8.759, 8.791], [2.321, 7.481, 8.602]], "Zn": [[2.578, 7.166, 4.189], [2.86, 5.742, 7.305], [0.951, 2.508, 4.287], [0.816, 7.791, 7.36], [1.299, 1.405, 1.331], [7.477, 4.237, 6.433], [4.68, 3.48, 8.917], [10.32, 6.572, 2.25], [5.9, 1.076, 8.712], [8.796, 1.796, 6.033], [7.962, 5.03, 3.771], [3.918, 1.536, 3.17], [5.282, 6.667, 2.425], [1.226, 0.472, 7.899]]}}, "run_times": ["r²SCAN response to a field in our DFT code, 4 runs (98 atoms): 24 to 29 s each on one H100."]}